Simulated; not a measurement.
{"formula": "Mo3Ir", "space_group": "Pm-3n", "property": "plasma frequency and Fermi velocity", "method": {"name": "r²SCAN", "program": "The DFT code and BoltzTraP2 26.3.1", "known_error": "In our tests on 28 metals, its plasma frequencies missed the measured ones by 13% in the median and were mostly too high, most of all in the magnets Fe and FeSn, at 1.7 and 2.6 times the measured."}, "notes": ["BoltzTraP2 interpolated the bands from 1012 irreducible k-points. The sums over the Fermi surface are at 300 K, without spin–orbit coupling. The plasma frequency is Drude's, unscreened. All electrons are taken to have one mean free path λ, which isn't calculated. Correlations that make electrons heavier are left out."], "values": {"plasma_frequency_eV": 4.42, "rms_fermi_velocity_1e5_m_per_s": 3.24, "resistivity_times_mean_free_path_1e-16_ohm_m2": 9.1}, "structure": {"cell": {"a": 4.967}, "sites": [["Mo", "6c", 0.25, 0, 0.5], ["Ir", "2a", 0, 0, 0]], "relaxed_in": "r²SCAN", "starting_structure": "a calculated one from the Materials Project"}, "ground_state": {"method": "r²SCAN", "program": "dft", "energy_above_hull_meV_per_atom": 75, "magnetic_order": "none"}, "run_times": {"this_property": ["r²SCAN single point with band energies, 3 runs (8 atoms, 500 k-points): from 11 s (bands at 40 k-points) to 26 s (bands at 168 k-points) on 4 vCPUs (Intel Xeon), summing to 52 s.", "r²SCAN single point with band energies, 6 runs (8 atoms, 500 k-points): from 8 s (bands at 320 k-points) to 15 s (bands at 1,012 k-points) on 16 vCPUs, summing to 65 s.", "BoltzTraP2, band interpolation and Boltzmann transport, 5 runs (8 atoms, 7 bands): from 5 s (40 irreducible k-points) to 23 s (1,012 irreducible k-points) on 4 vCPUs (AMD EPYC), summing to 53 s.", "Together these used 24 vCPU-minutes."]}}